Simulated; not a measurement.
{"formula": "Tl3Mn2SbSe6", "space_group": "C2/m", "property": "relaxed structure and formation energy", "method": {"name": "r²SCAN+rVV10", "program": "our DFT code"}, "notes": ["A learned potential took the relaxation's first steps, and DFT finished it. No distortion of lower symmetry was looked for, except any that an order of spins or orbitals brings, so the crystal may be unstable against one.", "The values with spin–orbit coupling rest on a further run, with no atom moved and the spins started along c. All the others leave it out. In our tests on six compounds, our DFT code and VASP differed by 0.01 eV per atom on average in the coupling's effect on the formation energy.", "The hull is built from a list of measured and predicted phases of these elements, in the same method. Most of those were relaxed by a learned potential and then loosely by DFT, which in a few left the potential's cell as it was.", "In our tests the cohesive energies of 22 transition metals missed by 0.4 eV per atom on average, and a compound carries its elements' errors in proportion.", "Without spin–orbit coupling, which lowers free atoms of Tl, Pb, Bi and Po, the cohesive energy is too high.", "The states at the Fermi level are averaged over about 0.1 eV.", "A label such as Tl1 counts that element's sites, in the structure's order.", "Our list of phases has no other structure of this formula, so none was compared.", "Without a U, r²SCAN+rVV10 can turn an insulating sulfide or selenide with moments into a metal, as r²SCAN did GaV₄S₈ in our tests, though most such metals had no gap in HSE06 either.", "r²SCAN+rVV10 can give a metal moments that are too large, or that the real one lacks, and can choose the wrong order."], "values": {"formation_energy_eV_per_atom": -0.572, "energy_above_hull_meV_per_atom": 7, "cohesive_energy_eV_per_atom": 3.32, "band_gap_eV": 0.0, "states_at_fermi_level_per_eV_per_atom": 0.34, "unenhanced_sommerfeld_coefficient_mJ_per_K2_per_mol_of_atoms": 0.79, "density_g_per_cm3": 7.38, "volume_Å3_per_atom": 24.74, "magnetic_order": "ferromagnetic", "kind_of_order_is_decided_in_this_method": true, "net_moment_μB_per_formula_unit": 8.15, "formation_energy_with_spin_orbit_eV_per_atom": -0.541, "band_gap_with_spin_orbit_eV": 0.0, "states_at_fermi_level_with_spin_orbit_per_eV_per_atom": 0.33, "dimensions_of_bonding": 3, "is_polar": false, "nearest_neighbours_Å": {"Mn–Se": 2.65, "Sb–Se": 2.81, "Tl–Se": 3.09}, "neighbours": {"Tl1": "6 Se (2 at 3.09 and 4 at 3.20 Å) [TlSe₆ octahedron, angles 76 to 104°]", "Tl2": "6 Se (2 at 3.11, 2 at 3.18 and 2 at 3.21 Å) [TlSe₆ octahedron, angles 75 to 106°]", "Mn": "6 Se (2 at 2.65, 2 at 2.66 and 2 at 2.67 Å) [MnSe₆ octahedron, angles 83 to 93°]", "Sb": "6 Se (2 at 2.81 and 4 at 2.82 Å) [SbSe₆ octahedron, angles 84 to 96°]", "Se1": "2 Mn at 2.65 Å, 1 Sb at 2.81 Å and 3 Tl (1 at 3.09 and 2 at 3.18 Å)", "Se2": "2 Mn at 2.66 and 2.67 Å, 1 Sb at 2.82 Å and 3 Tl (1 at 3.11, 1 at 3.20 and 1 at 3.21 Å)"}, "shortest_distances_of_other_pairs_Å": {"Tl–Tl": 3.82, "Mn–Sb": 3.94, "Mn–Mn": 3.95}, "lowest_mixture_of_other_formulas": [{"formula": "TlMnSe2", "space_group": "R-3m", "share_of_atoms": 0.667, "formation_energy_eV_per_atom": -0.674, "structure_is_from": "OQMD"}, {"formula": "TlSbSe2", "space_group": "P2_1/m", "share_of_atoms": 0.333, "formation_energy_eV_per_atom": -0.389, "structure_is_from": "the Materials Project"}], "energy_above_that_mixture_meV_per_atom": 7}, "structure": {"cell": {"a": 6.863, "b": 11.85, "c": 7.652, "beta": 107.44}, "sites": [["Tl", "2a", 0, 0, 0], ["Tl", "4g", 0, 0.3388, 0], ["Mn", "4h", 0, 0.1674, 0.5], ["Sb", "2d", 0, 0.5, 0.5], ["Se", "4i", 0.2142, 0, 0.6974], ["Se", "8j", 0.2422, 0.3244, 0.701]], "relaxed_in": "r²SCAN+rVV10", "before_relaxation": {"source": "a calculated one from the Alexandria database", "space_group": "C2/m", "cell": {"a": 6.869, "b": 11.854, "c": 7.887, "beta": 106.8}, "sites": [["Tl", "2a", 0, 0, 0], ["Tl", "4g", 0, 0.3414, 0], ["Mn", "4h", 0, 0.1673, 0.5], ["Sb", "2d", 0, 0.5, 0.5], ["Se", "4i", 0.203, 0, 0.688], ["Se", "8j", 0.2436, 0.3202, 0.6936]]}}, "notes_on_the_results": {"notes": ["Through its 6 Se, each Tl shares edges with 6 Tl, 4 Mn and 2 Sb, and corners with 4 Mn and 2 Sb. Through its 6 Se, Mn shares edges with 6 Tl, 3 Mn and 3 Sb, and corners with 6 Tl. Through its 6 Se, Sb shares edges with 6 Tl and 6 Mn, and corners with 6 Tl.", "The formation energy is relative to hcp Tl, antiferromagnetic δ-Mn (lower in r²SCAN+rVV10 than its usual form), rhombohedral Sb and trigonal Se."], "on_the_method": {"known_error": "On compounds with a large volume per atom in our tests, it missed measured formation enthalpies by 0.06 eV per atom and volumes by 1.7% on average. Its competing phases and elements may have used any of our builds. Put on one zero, their energies agreed within 0.13 meV per atom in nine of ten, but about one magnetic run in fifty ended in another state."}}, "run_times": {"relaxation_and_ground_state": ["The learned potential PET-OMat, first guess at the structure, which DFT may not use (12 atoms): 10 s on 4 vCPUs (AMD EPYC).", "Our DFT code, r²SCAN+rVV10 single point (12 atoms, 32 k-points, spin-polarised): 10 s on 4 vCPUs (AMD EPYC).", "Our DFT code, r²SCAN+rVV10 single point, 13 runs (spin-polarised, light settings): from 10 s (12 atoms, 180 k-points) to 84 s (24 atoms, 96 k-points) on 16 vCPUs, summing to 7.1 min.", "Our DFT code, r²SCAN+rVV10 relaxation, 4 runs (spin-polarised): from 43 s (24 atoms, 64 k-points, 7 steps) to 84 s (12 atoms, 180 k-points, 7 steps) on 16 vCPUs, summing to 3.8 min.", "Our DFT code, r²SCAN+rVV10 single point with band energies (12 atoms, 294 k-points, bands at 226 k-points, spin-polarised): 33 s on 16 vCPUs (AMD EPYC).", "Our DFT code, r²SCAN+rVV10 single point with density of states (12 atoms, 63 k-points, 504-point k-mesh for the density of states, spin-polarised): 34 s on 16 vCPUs (Intel Xeon).", "Our DFT code, r²SCAN+rVV10+SOC single point with density of states (12 atoms, 63 k-points, 504-point k-mesh for the density of states): 3.1 min on 16 vCPUs (Intel Xeon).", "Together these used 4.1 vCPU-hours."]}}